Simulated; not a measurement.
{"formula": "La2NiSi", "space_group": "Amm2", "property": "plasma frequency and Fermi velocity", "method": {"name": "r²SCAN", "program": "The DFT code and BoltzTraP2 26.3.1", "known_error": "In our tests on 28 metals, its plasma frequencies missed the measured ones by 13% in the median and were mostly too high, most of all in the magnets Fe and FeSn, at 1.7 and 2.6 times the measured."}, "notes": ["BoltzTraP2 interpolated the bands from 348 irreducible k-points. The sums over the Fermi surface are at 300 K, without spin–orbit coupling. The plasma frequency is Drude's, unscreened. All electrons are taken to have one mean free path λ, which isn't calculated. Correlations that make electrons heavier are left out."], "values": {"plasma_frequency_eV": 2.13, "rms_fermi_velocity_1e5_m_per_s": 2.37, "resistivity_times_mean_free_path_1e-16_ohm_m2": 31.3, "lowest_plasma_frequency_eV": 1.83, "highest_plasma_frequency_eV": 2.48, "resistivity_times_mean_free_path_along_best_axis_1e-16_ohm_m2": 20.8, "resistivity_times_mean_free_path_along_worst_axis_1e-16_ohm_m2": 45.3}, "structure": {"cell": {"a": 4.232, "b": 4.63, "c": 9.877}, "sites": [["La", "2a", 0, 0, 0], ["La", "2b", 0.5, 0, 0.3046], ["Ni", "2a", 0, 0, 0.7073], ["Si", "2b", 0.5, 0, 0.6113]], "relaxed_in": "r²SCAN", "starting_structure": "a calculated one from the Alexandria database"}, "ground_state": {"method": "r²SCAN", "program": "dft", "energy_above_hull_meV_per_atom": 33, "magnetic_order": "none"}, "notes_on_the_results": {"notes": ["The plasma frequency is 2.48 eV along a, 2.01 along c and 1.83 along b, with a root mean square of 2.13. On their own k-mesh, these sums have 0.74 states per eV and atom at the Fermi level.", "The resistivity times λ is 20.8 × 10⁻¹⁶ Ω m² along a, 38.9 along c and 45.3 along b, with a harmonic mean of 31.3."]}, "run_times": {"this_property": ["r²SCAN single point with band energies, 3 runs (4 atoms, 504 k-points): from 21 s (bands at 137 k-points) to 33 s (bands at 320 k-points) on 4 vCPUs (AMD EPYC), summing to 81 s.", "BoltzTraP2, band interpolation and Boltzmann transport, 2 runs (4 atoms): 3 s (3 bands, 137 irreducible k-points) and 3 s (4 bands, 348 irreducible k-points) on 4 vCPUs (AMD EPYC).", "Together these used 5.8 vCPU-minutes."]}}